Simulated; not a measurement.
{"formula": "C4H6ClLiN2", "space_group": "Pca2_1", "property": "band gap under pressure", "method": {"name": "r²SCAN+rVV10, from cells of slightly less and more volume with the shape and atoms relaxed, at 0 K", "program": "dft", "known_error": "In our tests of r²SCAN on nine mostly stiff crystals without moments, the gap's dE/d ln V was on average 1.0 eV from the measured one and its dE/dP 7 meV per GPa, though a soft crystal's error per GPa can be many times that."}, "notes": ["The remaining notes are on the crystal's structure and ground state.", "The gap in r²SCAN+rVV10 is typically 20 to 30% too narrow, by our tests."], "structure": {"cell": {"a": 7.314, "b": 12.558, "c": 7.405}, "sites": [["Li", "4a", 0.0927, 0.2463, 0], ["C", "4a", 0.0432, 0.8801, 0.0411], ["C", "4a", 0.0481, 0.9942, 0.0242], ["C", "4a", 0.0826, 0.5476, 0.0289], ["C", "4a", 0.2288, 0.6219, -0.0008], ["N", "4a", 0.0535, 0.0856, 1.0103], ["N", "4a", 0.1517, 0.6804, 0.4777], ["H", "4a", -0.0303, 0.5884, 0.097], ["H", "4a", 0.0009, 0.8435, 0.9137], ["H", "4a", 0.0552, 0.1436, 0.6446], ["H", "4a", 0.0343, 0.5173, 0.8995], ["H", "4a", 0.1321, 0.4806, 0.1101], ["H", "4a", 0.1786, 0.8507, 0.0776], ["Cl", "4a", 0.22, 0.3035, 0.2688]], "relaxed_in": "r²SCAN+rVV10", "starting_structure": "a measured one from the Crystallography Open Database"}, "values": {"gap_slope_with_pressure_meV_per_GPa": null, "gap_slope_with_log_volume_eV": null, "least_direct_gap_slope_with_log_volume_eV": null, "hydrostatic_bulk_modulus_GPa": null}, "ground_state": {"method": "r²SCAN+rVV10", "program": "dft", "energy_above_hull_meV_per_atom": 210, "band_gap_eV": 5.13, "magnetic_order": "none"}, "notes_on_the_results": {"notes": ["Under pressure the structure rearranges, with atoms moving by up to 0.13 Å, so the numbers that follow may be far off, and don't count as results. With 2% less and more volume (steps of 0.02 in ln V), and the shape and atoms relaxed, the pressure changes by +0.16 and −0.15 GPa, which is a bulk modulus of 7.8 GPa. Each 1% of volume changes a by 0.61%, b by 0.00% and c by 0.38%. The r²SCAN+rVV10 gap changes by +4 meV when squeezed and by +5 meV when stretched. Those make no single slope. The squeezed side alone gives a dE/d ln V of −0.21 eV and the stretched side 0.23, and neither counts as a result. The least direct gap changes by +4 meV when squeezed and by +5 meV when stretched. Those make no single slope. The squeezed side alone gives a dE/d ln V of −0.21 eV and the stretched side 0.23, and neither counts as a result.", "The remaining notes are on the crystal's structure and ground state.", "Its volume ends 8% smaller than in the measured structure from which it began. The calculation leaves out thermal and zero-point expansion."]}, "run_times": {"this_property": ["r²SCAN+rVV10 relaxation in a fixed cell, 6 runs (56 atoms, 75 k-points): from 25 s (1 step) to 71 s (7 steps) on 16 vCPUs (AMD EPYC), summing to 5.1 min.", "r²SCAN+rVV10 single point with band energies, 3 runs (56 atoms, 18 k-points, bands at 34 k-points): 23 to 25 s each on 16 vCPUs (AMD EPYC), summing to 73 s.", "Together these used 1.7 vCPU-hours."]}}